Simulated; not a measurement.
{"material": "Pb(001) on Pd₂Si(0001) (Fe₂P structure)", "family": "metal films on silicides and a germanide", "design": {"metal": "Pb(001)", "substrate": "Pd2Si(0001)"}, "interface": "Pb(001) on Pd₂Si(0001) (Fe₂P structure)", "metal_structure": "fcc", "model": "A clean film on a clean face, at 0 K. It is strained to a common cell with at least six of its atoms to a layer, and never to a smaller one or a multiple of that, even where the two lattices match, so it usually meets the face at many different sites. The work of adhesion is the work to part them, or twice the metal's surface energy if that is less. The contact angle follows from it by the Young–Dupré equation.", "method": "r²SCAN+rVV10 with PAW at 450 eV, in the DFT code. The learned potential PET-MAD searched for the face's reconstruction and the film's placing, and DFT relaxed the lowest that it found, with the ceramic's lower half held and the film's outer layers rigid. There is no dipole correction. Each material's crystal and surface energy, and an insulator's band edges, were calculated once beforehand, and aren't among this design's timed runs.", "check_against_measurements": {"summary": "No measurement of wetting was found for these crystals, so the values are unchecked. On insulating oxides and halides, the same method's changes were 0.73 J/m² off, against 0.84 for predicting none.", "properties": {}}, "warnings": ["To fit the cell, the film is strained by over 7% in one direction, far more than a thick film would hold. The work to part is that strained film's, while the metal's surface energy, which sets the contact angle and caps the work of adhesion, is the unstrained one."], "caution": "Some of these results are doubtful; see the notes after them.", "work_of_adhesion_J_per_m2": 0.93, "work_to_part_J_per_m2": 1.89, "work_to_part_before_sides_relax_J_per_m2": 2.2, "work_to_part_by_PET_MAD_J_per_m2": 1.55, "given_back_as_sides_relax_J_per_m2": {"film": 0.2, "ceramic": 0.11}, "contact_angle_degrees": 0, "metal_surface_energy_J_per_m2": 0.47, "ceramic_surface_energy_mean_of_both_faces_J_per_m2": 1.91, "first_layer_above_highest_ceramic_atom_angstrom": 2.05, "first_layer_to_nearest_ceramic_atom": {"Pb–Pd": {"least_angstrom": 2.76, "mean_angstrom": 2.8, "film_atoms": 6, "film_atoms_near_the_least": 6, "near_means_within_angstrom": 0.35}, "Pb–Si": {"least_angstrom": 2.94, "mean_angstrom": 2.98, "film_atoms": 6, "film_atoms_near_the_least": 6, "near_means_within_angstrom": 0.35}}, "in_the_top_angstrom_of_a_cell_of_the_bare_face": "1 Si and 3 Pd", "area_angstrom2": 72.3, "film_principal_strains": [0.0648, -0.0779], "angle_as_laid_between_film_shortest_in_plane_bond_and_face_shortest_repeat_degrees": 0.0, "k_mesh": [4, 2, 1], "crystals": ["Pd₂Si is indexed in P-62m, with a = 6.460 Å, c = 3.479 Å, as DFT relaxed it. It started from the Crystallography Open Database's entry 9017376, which PET-MAD relaxed first."], "structure_relaxed_by_PET_MAD": {"cell_angstrom": [[-3.23, 5.595, 0.0], [-9.69, -5.595, 0.0], [0.0, 0.0, 29.936]], "elements": ["Pd", "Pd", "Pd", "Pd", "Pd", "Pd", "Si", "Si", "Si", "Si", "Pd", "Pd", "Pd", "Pd", "Pd", "Pd", "Si", "Si", "Pd", "Pd", "Pd", "Pd", "Pd", "Pd", "Si", "Si", "Si", "Si", "Pd", "Pd", "Pd", "Pd", "Pd", "Pd", "Si", "Si", "Pd", "Pd", "Pd", "Pd", "Pd", "Pd", "Si", "Si", "Si", "Si", "Pd", "Pd", "Pd", "Pd", "Pd", "Pd", "Si", "Si", "Pb", "Pb", "Pb", "Pb", "Pb", "Pb", "Pb", "Pb", "Pb", "Pb", "Pb", "Pb", "Pb", "Pb", "Pb", "Pb", "Pb", "Pb", "Pb", "Pb", "Pb", "Pb", "Pb", "Pb"], "positions_angstrom": [[-1.777, 0.001, 5.5], [-8.237, 0.001, 5.5], [-5.573, 1.537, 5.502], [-8.803, -4.058, 5.502], [-2.344, 4.056, 5.5], [-5.574, -1.539, 5.5], [-6.461, 3.729, 5.772], [-9.691, -1.866, 5.772], [-3.232, 1.864, 5.774], [-6.462, -3.73, 5.774], [-3.946, -0.002, 7.216], [-10.407, -0.002, 7.216], [-4.488, 3.417, 7.216], [-7.719, -2.178, 7.216], [-1.259, 2.177, 7.217], [-7.719, 2.177, 7.217], [-3.231, 5.594, 7.144], [-6.461, -0.001, 7.144], [-1.71, -0.0, 8.963], [-8.17, 0.0, 8.963], [-5.605, 1.481, 8.963], [-8.835, -4.114, 8.963], [-2.375, 4.114, 8.963], [-5.605, -1.481, 8.963], [-3.23, -1.865, 8.963], [-9.69, -1.865, 8.963], [-3.23, 1.865, 8.963], [-6.46, -3.73, 8.963], [-3.918, 0.072, 10.709], [-10.377, 0.04, 10.705], [-4.456, 3.362, 10.703], [-7.683, -2.226, 10.706], [-1.317, 2.17, 10.712], [-7.783, 2.176, 10.7], [-0.009, -0.005, 10.725], [-6.453, 0.005, 10.725], [-1.749, -0.091, 12.474], [-8.194, -0.075, 12.454], [-5.671, 1.558, 12.474], [-8.879, -4.059, 12.456], [-11.992, -1.47, 12.458], [-5.512, -1.464, 12.466], [-6.466, 3.731, 13.056], [-9.688, -1.869, 12.901], [-3.237, 1.862, 12.458], [-6.457, -3.728, 12.452], [-4.004, 0.232, 14.259], [-10.45, 0.188, 14.235], [-4.269, 3.338, 14.257], [-7.506, -2.239, 14.235], [-1.392, 2.036, 14.23], [-7.902, 2.015, 14.258], [-3.224, 5.588, 14.196], [-6.474, -0.0, 14.2], [-15.206, -3.729, 16.335], [-11.826, -1.812, 16.316], [-18.286, -5.698, 16.333], [-18.243, -1.749, 16.3], [-15.016, -0.047, 16.298], [-21.612, -3.729, 16.286], [-18.896, -3.57, 19.18], [-15.61, -1.668, 19.241], [-12.397, 0.154, 19.13], [-16.211, -5.725, 19.13], [-12.956, -3.835, 19.184], [-9.775, -2.024, 19.235], [-15.926, -3.691, 21.959], [-12.696, -1.826, 21.959], [-19.156, -5.556, 21.959], [-17.541, -0.894, 21.959], [-14.311, 0.971, 21.959], [-20.771, -2.759, 21.959], [-18.348, -3.225, 24.436], [-15.118, -1.36, 24.436], [-11.888, 0.505, 24.436], [-16.733, -6.022, 24.436], [-13.503, -4.158, 24.436], [-10.273, -2.293, 24.436]]}, "structure_relaxed_by_DFT": {"cell_angstrom": [[-3.23, 5.595, 0.0], [-9.69, -5.595, 0.0], [0.0, 0.0, 29.936]], "elements": ["Pd", "Pd", "Pd", "Pd", "Pd", "Pd", "Si", "Si", "Si", "Si", "Pd", "Pd", "Pd", "Pd", "Pd", "Pd", "Si", "Si", "Pd", "Pd", "Pd", "Pd", "Pd", "Pd", "Si", "Si", "Si", "Si", "Pd", "Pd", "Pd", "Pd", "Pd", "Pd", "Si", "Si", "Pd", "Pd", "Pd", "Pd", "Pd", "Pd", "Si", "Si", "Si", "Si", "Pd", "Pd", "Pd", "Pd", "Pd", "Pd", "Si", "Si", "Pb", "Pb", "Pb", "Pb", "Pb", "Pb", "Pb", "Pb", "Pb", "Pb", "Pb", "Pb", "Pb", "Pb", "Pb", "Pb", "Pb", "Pb", "Pb", "Pb", "Pb", "Pb", "Pb", "Pb"], "positions_angstrom": [[-1.777, 0.001, 5.5], [-8.237, 0.001, 5.5], [-5.573, 1.537, 5.502], [-8.803, -4.058, 5.502], [-2.344, 4.056, 5.5], [-5.574, -1.539, 5.5], [-6.461, 3.729, 5.772], [-9.691, -1.866, 5.772], [-3.232, 1.864, 5.774], [-6.462, -3.73, 5.774], [-3.946, -0.002, 7.216], [-10.407, -0.002, 7.216], [-4.488, 3.417, 7.216], [-7.719, -2.178, 7.216], [-1.259, 2.177, 7.217], [-7.719, 2.177, 7.217], [-3.231, 5.594, 7.144], [-6.461, -0.001, 7.144], [-1.71, 0.0, 8.963], [-8.17, 0.0, 8.963], [-5.605, 1.481, 8.963], [-8.835, -4.114, 8.963], [-2.375, 4.114, 8.963], [-5.605, -1.481, 8.963], [-3.23, -1.865, 8.963], [-9.69, -1.865, 8.963], [-3.23, 1.865, 8.963], [-6.46, -3.73, 8.963], [-3.91, 0.035, 10.697], [-10.378, 0.016, 10.686], [-4.504, 3.394, 10.693], [-7.715, -2.21, 10.689], [-1.284, 2.19, 10.692], [-7.748, 2.198, 10.688], [-0.007, 0.001, 10.709], [-6.455, 0.008, 10.706], [-1.728, -0.016, 12.445], [-8.193, -0.034, 12.416], [-5.63, 1.524, 12.428], [-8.837, -4.079, 12.426], [-12.031, -1.484, 12.414], [-5.564, -1.47, 12.42], [-6.46, 3.744, 12.596], [-9.69, -1.869, 12.537], [-3.234, 1.874, 12.464], [-6.453, -3.725, 12.452], [-4.006, 0.145, 14.193], [-10.455, 0.067, 14.173], [-4.362, 3.411, 14.189], [-7.579, -2.17, 14.182], [-1.273, 2.112, 14.189], [-7.816, 2.069, 14.183], [-3.21, 5.598, 14.158], [-6.473, 0.01, 14.156], [-15.199, -3.732, 16.255], [-11.89, -1.85, 16.273], [-18.312, -5.678, 16.25], [-18.191, -1.738, 16.228], [-14.987, 0.034, 16.224], [-21.499, -3.721, 16.232], [-18.897, -3.556, 19.085], [-15.519, -1.601, 19.151], [-12.305, 0.219, 19.027], [-16.401, -5.849, 18.987], [-13.095, -3.924, 19.112], [-9.866, -2.099, 19.126], [-15.953, -3.728, 21.754], [-12.723, -1.863, 21.754], [-19.184, -5.593, 21.754], [-17.568, -0.93, 21.754], [-14.338, 0.934, 21.754], [-20.799, -2.795, 21.754], [-18.376, -3.262, 24.231], [-15.146, -1.397, 24.231], [-11.916, 0.468, 24.231], [-16.761, -6.059, 24.231], [-13.531, -4.194, 24.231], [-10.301, -2.329, 24.231]]}, "work_of_adhesion_is_capped": "The calculated work to part is larger than the metal's own work of cohesion, so the work of adhesion is the latter. The work to part is the interface's, and a margin of under about 0.1 J/m² doesn't settle which would break first.", "notes_on_the_results": {"warnings": ["The first layer's atoms have moved sideways against one another by 0.9 Å in rms, so that layer has turned or rearranged under the rest of the film, and the results are for that structure. In PET-MAD this placing takes 1.55 J/m² to part, against a median of 1.49 for all 16."]}, "run_times": ["search of a film's placings with PET-MAD (78 atoms): 60 s on 16 vCPUs (Intel Xeon).", "r²SCAN+rVV10 relaxation of a slab, 5 runs (24 to 78 atoms): 20 to 307 s each on 16 vCPUs (AMD EPYC, Intel Xeon)."]}